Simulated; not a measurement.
{"formula": "AgCrF4", "space_group": "Cmmm", "property": "band gap", "method": {"name": "HSE06, without phonons or spin–orbit coupling", "program": "dft", "known_error": "In our tests on 44 magnetic insulators of 3d metals, HSE06 missed the measured gap, mostly an edge of absorption, by 0.7 eV on average, and was usually too wide."}, "notes": ["Excitations within a partly filled d shell can absorb light far below this gap.", "Coordinates of k are in the reciprocal axes of the conventional cell.", "The remaining notes are on the crystal's structure and ground state.", "r²SCAN+U can choose the wrong magnetic order, or give one to a crystal that really has none."], "caution": "The crystal's structure or ground state is in some doubt; see the notes after the results.", "structure": {"cell": {"a": 7.428, "b": 7.587, "c": 3.022}, "sites": [["Ag", "2a", 0, 0, 0], ["Cr", "2c", 0.5, 0, 0.5], ["F", "4h", 0.2478, 0, 0.5], ["F", "4i", 0, 0.3363, 0]], "relaxed_in": "r²SCAN+U (U = 1 eV on Cr)", "starting_structure": "a calculated one from the Alexandria database"}, "values": {"band_gap_eV": 3.86, "gap_type": "direct", "valence_top_at": "zone-boundary point k = (0, 1, 0)", "conduction_bottom_at": "zone-boundary point k = (0, 1, 0)", "least_direct_gap_eV": 3.86, "sizes_of_the_largest_moments_within_atomic_spheres_μB": {"Cr": 2.4}}, "ground_state": {"method": "r²SCAN+U", "program": "dft", "energy_above_hull_meV_per_atom": 62, "band_gap_eV": 2.3, "magnetic_order": "ferromagnetic", "kind_of_order_is_decided_in_this_method": false}, "notes_on_the_results": {"notes": ["Both edges belong to the majority spin.", "The valence bands are as high at Γ, to within 0.01 eV.", "The remaining notes are on the crystal's structure and ground state.", "Another structure of this formula, one from OQMD in space group Pmna, lies 32 meV per atom below the crystal.", "The magnetic order is undecided, since the lowest states are too close to rank with confidence.", "The gap depends on the order: in r²SCAN+U and on the same k-points, another state, with opposed spins and no net moment, has a gap that is 0.30 eV wider."]}, "run_times": {"this_property": ["HSE06 single point with band energies (6 atoms, 105 k-points, bands at 8 k-points, spin-polarised): 28 s on 16 vCPUs (Intel Xeon)."]}}